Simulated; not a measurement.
{"formula": "Rb2PbCr2O8", "space_group": "R-3m", "property": "surface energy and band edges", "of": {"face": "(0 1 -1 2)", "termination": "Rb, with O at 0.61 Å and O at 1.13 Å beneath it as cut"}, "method": {"name": "r²SCAN on a slab, with HSE06 for the band edges that are marked so", "program": "dft", "known_error": "In our tests on ten faces, ionisation energies were on average 0.4 eV off in HSE06 and 0.8 in r²SCAN, and up to 1.1 and 1.7 too low (MgO), and seven faces' affinities 0.3 and 0.4 eV off on average, and up to 0.9 and 1.2; the surface energy is untested."}, "notes": ["The cut isn't flat, but goes round some atoms.", "The cut breaks 26.1 Rb–O (2.97 to 3.06 Å) and 4.3 Pb–O (2.61 Å) bonds per nm², for the two new faces together.", "The slab is bare and stoichiometric. A learned potential (PET-OMat) chose its cut and starting positions, from which r²SCAN relaxed it, with its middle held. A reconstruction may have been missed.", "The remaining notes are on the crystal's structure and ground state.", "In a chromate or an alkali metal's vanadate, the gap in r²SCAN can be too wide, as four were by 15 to 23% in our tests.", "With spin–orbit coupling a gap in r²SCAN is usually too narrow, so it needn't be nearer the real one than the gap without."], "caution": "Some of these results are doubtful; see the notes after them.", "structure": {"cell": {"a": 5.766, "c": 21.778}, "sites": [["Rb", "6c", 0, 0, 0.1979], ["Pb", "3a", 0, 0, 0], ["Cr", "6c", 0, 0, 0.3969], ["O", "6c", 0, 0, 0.3228], ["O", "18h", 0.1566, 0.8434, 0.5786]], "relaxed_in": "r²SCAN", "starting_structure": "a calculated one from the Materials Cloud three-dimensional crystals database, as copied in the data set Massive Atomic Diversity", "slab": {"atoms": 65, "thickness_A": 22.7, "surface_cell": {"a": 5.77, "b": 7.99, "gamma": 90.0}}}, "values": {"surface_energy_J_per_m2": 0.31, "ionisation_energy_eV": 5.25, "electron_affinity_eV": 2.6, "ionisation_energy_hse06_eV": 5.86, "electron_affinity_hse06_eV": 2.23, "gap_at_face_eV": 2.66, "tensile_surface_stress_averaged_over_directions_N_per_m": -0.2, "outer_atoms_move_out_from_slab_middle_A": {"Rb": -0.3}}, "ground_state": {"method": "r²SCAN", "program": "dft", "energy_above_hull_meV_per_atom": 0, "magnetic_order": "none"}, "notes_on_the_results": {"notes": ["Relaxed in a learned potential, the crystal itself gains a little by distorting, which may have lowered this surface energy by up to 0.03 J/m².", "The values leave out spin–orbit coupling, which takes the crystal's gap from 2.66 to 2.48 eV, and can move both band edges.", "Another cut of this face, which the learned potential puts about as low or lower, wasn't calculated to the end or failed a check."]}, "run_times": {"this_property": ["The learned potential PET-OMat, first guess at the structure, which DFT may not use (13 atoms): 9 s on 4 vCPUs (AMD EPYC).", "The learned potential PET-OMat, screening and relaxations of candidate slabs, 3 runs (at most 128 atoms): from 2.3 min (1 face) to 8.1 min (13 faces) on 16 vCPUs, summing to 13 min.", "r²SCAN relaxation in a fixed cell, 8 runs (cell with vacuum): from 10 s (26 atoms, 9 k-points, 4 steps) to 93 s (78 atoms, 6 k-points, 8 steps) on 16 vCPUs (Intel Xeon), summing to 5.9 min.", "r²SCAN single point, 8 runs: from 8 s (13 atoms, 4×4×4 k-mesh) to 44 s (39 atoms, 6 k-points, cell with vacuum) on 4 vCPUs (Intel Xeon), summing to 3.3 min.", "r²SCAN single point, 7 runs (cell with vacuum): from 18 s (52 atoms, 4 k-points) to 73 s (78 atoms, 9 k-points) on 16 vCPUs (Intel Xeon), summing to 4.4 min.", "r²SCAN single point with band energies, 4 runs (cell with vacuum): from 21 s (39 atoms, 16 k-points, bands at 12 k-points) to 82 s (78 atoms, 9 k-points, bands at 17 k-points) on 16 vCPUs (Intel Xeon), summing to 4.0 min.", "r²SCAN single point with band energies, 2 runs (13 atoms, bands at 1 k-point): 7 s (49 k-points) and 8 s (50 k-points) on 4 vCPUs (Intel Xeon).", "HSE06 single point with band energies (13 atoms, 50 k-points, bands at 2 k-points): 39 s on 16 vCPUs (Intel Xeon).", "HSE06 single point, 4 runs (cell with vacuum): from 24 s (26 atoms, 9 k-points) to 2.6 min (39 atoms, 6 k-points) on 16 vCPUs, summing to 7.3 min.", "Together these used 9.6 vCPU-hours.", "These runs were for 4 cuts of its faces together."]}}